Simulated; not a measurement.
{"formula": "AuInS2", "space_group": "Pnma", "property": "relaxed structure and formation energy", "method": {"name": "r²SCAN+rVV10", "program": "our DFT code", "known_error": "On layered crystals in our tests, it missed measured formation enthalpies by 0.08 eV per atom and volumes by 1.9% on average. Its competing phases and elements may have used any of our builds. Put on one zero, their energies agreed within 0.13 meV per atom in nine of ten, but about one magnetic run in fifty ended in another state."}, "notes": ["A learned potential took the relaxation's first steps, and DFT finished it. No distortion of lower symmetry was looked for, except any that an order of spins or orbitals brings, so the crystal may be unstable against one.", "The values with spin–orbit coupling rest on a further run, with no atom moved. All the others leave it out. In our tests on six compounds, our DFT code and VASP differed by 0.01 eV per atom on average in the coupling's effect on the formation energy.", "The hull is built from a list of measured and predicted phases of these elements, in the same method. Most of those were relaxed by a learned potential and then loosely by DFT, which in a few left the potential's cell as it was.", "In our tests the cohesive energies of 22 transition metals missed by 0.4 eV per atom on average, and a compound carries its elements' errors in proportion.", "A label such as S1 counts that element's sites, in the structure's order.", "The formation energy is relative to fcc Au, fcc In and orthorhombic S₈.", "The gap in r²SCAN+rVV10 is typically 20 to 30% too narrow, by our tests."], "values": {"formation_energy_eV_per_atom": -0.422, "energy_above_hull_meV_per_atom": 86, "cohesive_energy_eV_per_atom": 3.58, "band_gap_eV": 1.28, "gap_is_direct": false, "least_direct_gap_eV": 1.46, "density_g_per_cm3": 6.44, "volume_Å3_per_atom": 24.25, "magnetic_order": "none", "formation_energy_with_spin_orbit_eV_per_atom": -0.41, "band_gap_with_spin_orbit_eV": 1.23, "least_direct_gap_with_spin_orbit_eV": 1.45, "dimensions_of_bonding": 2, "is_polar": false, "nearest_neighbours_Å": {"Au–S": 2.29, "In–S": 2.52}, "neighbours": {"Au": "2 S at 2.29 and 2.30 Å (169° apart) [1 more S at 3.35 Å]", "In": "5 S (2 at 2.52, 1 at 2.55 and 2 at 2.65 Å) [InS₅ square pyramid]", "S1": "1 Au at 2.30 Å and 2 In at 2.52 Å", "S2": "1 Au at 2.29 Å and 3 In (1 at 2.55 and 2 at 2.65 Å)"}, "shortest_distances_of_other_pairs_Å": {"Au–Au": 3.7, "In–In": 3.7, "Au–In": 3.7}, "lowest_mixture_of_other_formulas": [{"formula": "In2S3", "space_group": "I4_1/amd", "share_of_atoms": 0.625, "formation_energy_eV_per_atom": -0.772, "structure_is_from": "the Materials Project"}, {"formula": "AuS", "space_group": "C2/m", "share_of_atoms": 0.25, "formation_energy_eV_per_atom": -0.089, "structure_is_from": "our own calculations"}, {"formula": "Au", "share_of_atoms": 0.125}], "energy_above_that_mixture_meV_per_atom": 83}, "structure": {"cell": {"a": 7.141, "b": 3.701, "c": 14.681}, "sites": [["Au", "4c", 0.0217, 0.25, 0.1103], ["In", "4c", 0.4275, 0.25, 0.8935], ["S", "4c", 0.2431, 0.25, 0.3116], ["S", "4c", 0.3254, 0.25, 0.06]], "relaxed_in": "r²SCAN+rVV10", "before_relaxation": {"source": "a calculated one from the Alexandria database", "space_group": "Pnma", "cell": {"a": 7.298, "b": 3.783, "c": 15.908}, "sites": [["Au", "4c", 0.0428, 0.25, 0.1129], ["In", "4c", 0.402, 0.25, 0.9056], ["S", "4c", 0.2552, 0.25, 0.3263], ["S", "4c", 0.3409, 0.25, 0.0642]]}}, "notes_on_the_results": {"notes": ["Through its 5 S, In shares edges with 4 In. That count leaves out Au.", "The strongest bonds, judged by their lengths, form layers, and the shortest contact between those is Au–S at 3.35 Å.", "The crystal lies 86 meV per atom above another structure of this formula, one from OQMD in space group R-3m. That structure has a formation energy of −0.509 eV per atom and 23.4 Å³ per atom, and is listed with 4 atoms in its primitive cell. On its own mesh of k-points, that structure's gap is 1.3 eV in r²SCAN+rVV10.", "No moments survive from a start with parallel spins.", "The band gap is indirect, from Γ to the zone-boundary point k = (0, 0.5, 0). The least direct gap lies at Γ. Here k is in the reciprocal axes of the conventional cell."]}, "run_times": {"relaxation_and_ground_state": ["The learned potential PET-MAD, first guess at the structure, which DFT may not use (16 atoms): 21 s on 4 vCPUs (AMD EPYC).", "Our DFT code, r²SCAN+rVV10 single point, 2 runs (16 atoms): 15 s (16 k-points) and 36 s (24 k-points, spin-polarised) on 4 vCPUs (Intel Xeon).", "Our DFT code, r²SCAN+rVV10 relaxation, 2 runs (16 atoms): 6 s (96 k-points, 2 steps) and 22 s (24 k-points, 10 steps) on 16 vCPUs (Intel Xeon).", "Our DFT code, r²SCAN+rVV10 single point with band energies (16 atoms, 24 k-points, bands at 38 k-points): 12 s on 16 vCPUs (Intel Xeon).", "Our DFT code, r²SCAN+rVV10 single point with band energies (16 atoms, 24 k-points, bands at 8 k-points): 24 s on 4 vCPUs (Intel Xeon).", "Our DFT code, r²SCAN+rVV10+SOC single point with band energies (16 atoms, 16 k-points, bands at 11 k-points): 21 s on 16 vCPUs (Intel Xeon).", "Together these used 23 vCPU-minutes."]}}